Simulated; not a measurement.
{"material": "amorphous Y₁O₀.₉₁N₀.₃₉ on 4H-SiC", "family": "amorphous insulators on GaN and silicon carbide", "design": {"channel": "4H-SiC", "host": "Y", "guest": null, "share": 0.5, "nitrogen": 0.3}, "what": "one periodic stack of amorphous Y₁O₀.₉₁N₀.₃₉ and 4H-SiC(0001), with two interfaces", "formula": "Y41C120H24N19O45Si120", "method": "Quenched from the melt with the learned potential PET-MAD, and partly relaxed in r²SCAN with the channel's inner planes held. The barriers use this stack's line-up, HSE06 edges for the channel, and dielectric-dependent PBE0 edges for the vibrating glass. The channel is two mirrored halves, whose backs are capped with hydrogen and face each other across a gap.", "check_against_measurements": {"summary": "Barriers for holes were compared with 18 photoemission values from three groups, mostly of simple oxides on GaN. A change of insulator within one group's values was 0.63 eV off, against 1.03 eV for predicting no change, but among the metal oxides alone it was hardly better than predicting no change. Barriers for electrons failed the same check (1.6 eV off, no better than no change), and oxynitrides, the interface's own dipole and the other properties are unchecked.", "properties": {"barrier for holes": {"bar": "missed, with an error in a change of 0.63 eV, where 0.5 was allowed and predicting no change gives 1.03", "least_change_taken_as_resolved": "0.65 eV"}}, "failed": {"barrier for electrons": "an error in a change of 1.63 eV, against a bar of 0.50 and 1.60 for predicting no change"}}, "known_limit": "Against 12 measured cases on GaN and SiC, ten of this method's conduction edges were within about 0.8 eV, as often high as low. MgO's was about 3 eV too low, and that of an oxide of Al and Ti 1.5 eV too high. So a change in the barrier for electrons between insulators was no better than predicting none.", "caveats": ["By our own rule, a cell is partly crystallised if its cations' strongest Bragg peak is over half a perfect crystal's. Glassy ones have 0.15 to 0.4 of it, and some lie between.", "The hybrid's gaps of these glasses can miss those of real films by about 2 eV either way. Silica's is 9.9 eV against a measured 8.9 (Afanas'ev and Stesmans, 2000), and MgO's barriers on GaN are 2.3 eV for holes and 0.1 for electrons, against a measured 1.2 and 2.8 (Supardan and colleagues, 2019)."], "quench_ps": 13.8, "partly_crystallised": false, "strongest_bragg_peak_of_the_cations": 0.338, "barriers_ev": {"electrons": 0.287, "holes": 0.016}, "r2scan_gap_at_one_k_point_ev": 0.923, "largest_force_left_ev_angstrom": 0.226, "structure_from_learned_potential": {"lattice_angstrom": [[9.228, 5.328, 0.0], [-9.228, 5.328, 0.0], [0.0, 0.0, 47.517]], "sites_fractional": [["Si", 0.0082, 0.5063, 0.5768], ["Si", 0.1654, 0.8374, 0.5771], ["Si", 0.9961, 0.0017, 0.5792], ["Si", 0.1661, 0.336, 0.5813], ["Si", 0.3399, 0.6822, 0.579], ["Si", 0.3243, 0.1647, 0.5774], ["Si", 0.501, 0.4968, 0.5742], ["Si", 0.6684, 0.8246, 0.5788], ["Si", 0.4974, 0.0146, 0.5777], ["Si", 0.6768, 0.3379, 0.5762], ["Si", 0.8353, 0.6685, 0.5687], ["Si", 0.8265, 0.1596, 0.5773], ["C", 0.1706, 0.6724, 0.5634], ["C", 0.3277, 0.002, 0.5629], ["C", 0.1616, 0.1686, 0.5644], ["C", 0.3346, 0.5054, 0.5654], ["C", 0.5069, 0.8429, 0.565], ["C", 0.501, 0.3291, 0.5643], ["C", 0.6662, 0.6628, 0.5618], ["C", 0.8309, 0.9957, 0.5641], ["C", 0.6692, 0.1712, 0.5625], ["C", 0.8397, 0.5042, 0.5625], ["C", 0.9989, 0.8375, 0.5634], ["C", 0.9984, 0.3327, 0.5651], ["Si", 0.1685, 0.6678, 0.5241], ["Si", 0.3325, 0.0001, 0.5239], ["Si", 0.165, 0.1673, 0.5247], ["Si", 0.3333, 0.5007, 0.5248], ["Si", 0.5015, 0.8357, 0.525], ["Si", 0.4995, 0.3317, 0.524], ["Si", 0.6658, 0.6665, 0.5224], ["Si", 0.8328, 0.9996, 0.5245], ["Si", 0.6669, 0.1668, 0.5236], ["Si", 0.8345, 0.4998, 0.5226], ["Si", 0.0007, 0.8353, 0.5231], ["Si", 0.0003, 0.3327, 0.5249], ["C", 0.1667, 0.5, 0.5106], ["C", 0.3333, 0.8333, 0.5106], ["C", 0.1667, 1.0, 0.5106], ["C", 0.3333, 0.3333, 0.5106], ["C", 0.5, 0.6667, 0.5106], ["C", 0.5, 0.1667, 0.5106], ["C", 0.6667, 0.5, 0.5106], ["C", 0.8333, 0.8333, 0.5106], ["C", 0.6667, 1.0, 0.5106], ["C", 0.8333, 0.3333, 0.5106], ["C", 0.0, 0.6667, 0.5106], ["C", 0.0, 0.1667, 0.5106], ["Si", 0.1667, 0.5, 0.4707], ["Si", 0.3333, 0.8333, 0.4707], ["Si", 0.1667, 1.0, 0.4707], ["Si", 0.3333, 0.3333, 0.4707], ["Si", 0.5, 0.6667, 0.4707], ["Si", 0.5, 0.1667, 0.4707], ["Si", 0.6667, 0.5, 0.4707], ["Si", 0.8333, 0.8333, 0.4707], ["Si", 0.6667, 1.0, 0.4707], ["Si", 0.8333, 0.3333, 0.4707], ["Si", 0.0, 0.6667, 0.4707], ["Si", 0.0, 0.1667, 0.4707], ["C", 0.1667, 0.6667, 0.4575], ["C", 0.3333, 0.0, 0.4575], ["C", 0.1667, 0.1667, 0.4575], ["C", 0.3333, 0.5, 0.4575], ["C", 0.5, 0.8333, 0.4575], ["C", 0.5, 0.3333, 0.4575], ["C", 0.6667, 0.6667, 0.4575], ["C", 0.8333, 0.0, 0.4575], ["C", 0.6667, 0.1667, 0.4575], ["C", 0.8333, 0.5, 0.4575], ["C", 0.0, 0.8333, 0.4575], ["C", 0.0, 0.3333, 0.4575], ["Si", 0.1667, 0.6667, 0.4177], ["Si", 0.3333, 0.0, 0.4177], ["Si", 0.1667, 0.1667, 0.4177], ["Si", 0.3333, 0.5, 0.4177], ["Si", 0.5, 0.8333, 0.4177], ["Si", 0.5, 0.3333, 0.4177], ["Si", 0.6667, 0.6667, 0.4177], ["Si", 0.8333, 0.0, 0.4177], ["Si", 0.6667, 0.1667, 0.4177], ["Si", 0.8333, 0.5, 0.4177], ["Si", 0.0, 0.8333, 0.4177], ["Si", 0.0, 0.3333, 0.4177], ["C", 1.0, 0.5, 0.4046], ["C", 0.1667, 0.8333, 0.4046], ["C", 0.0, 0.0, 0.4046], ["C", 0.1667, 0.3333, 0.4046], ["C", 0.3333, 0.6667, 0.4046], ["C", 0.3333, 0.1667, 0.4046], ["C", 0.5, 0.5, 0.4046], ["C", 0.6667, 0.8333, 0.4046], ["C", 0.5, 1.0, 0.4046], ["C", 0.6667, 0.3333, 0.4046], ["C", 0.8333, 0.6667, 0.4046], ["C", 0.8333, 0.1667, 0.4046], ["Si", 1.0, 0.5, 0.3648], ["Si", 0.1667, 0.8333, 0.3648], ["Si", 0.0, 0.0, 0.3648], ["Si", 0.1667, 0.3333, 0.3648], ["Si", 0.3333, 0.6667, 0.3648], ["Si", 0.3333, 0.1667, 0.3648], ["Si", 0.5, 0.5, 0.3648], ["Si", 0.6667, 0.8333, 0.3648], ["Si", 0.5, 1.0, 0.3648], ["Si", 0.6667, 0.3333, 0.3648], ["Si", 0.8333, 0.6667, 0.3648], ["Si", 0.8333, 0.1667, 0.3648], ["C", 0.1667, 0.6667, 0.3515], ["C", 0.3333, 0.0, 0.3515], ["C", 0.1667, 0.1667, 0.3515], ["C", 0.3333, 0.5, 0.3515], ["C", 0.5, 0.8333, 0.3515], ["C", 0.5, 0.3333, 0.3515], ["C", 0.6667, 0.6667, 0.3515], ["C", 0.8333, 0.0, 0.3515], ["C", 0.6667, 0.1667, 0.3515], ["C", 0.8333, 0.5, 0.3515], ["C", 0.0, 0.8333, 0.3515], ["C", 0.0, 0.3333, 0.3515], ["H", 0.1667, 0.6667, 0.329], ["H", 0.3333, 0.0, 0.329], ["H", 0.1667, 0.1667, 0.329], ["H", 0.3333, 0.5, 0.329], ["H", 0.5, 0.8333, 0.329], ["H", 0.5, 0.3333, 0.329], ["H", 0.6667, 0.6667, 0.329], ["H", 0.8333, 0.0, 0.329], ["H", 0.6667, 0.1667, 0.329], ["H", 0.8333, 0.5, 0.329], ["H", 0.0, 0.8333, 0.329], ["H", 0.0, 0.3333, 0.329], ["Si", 0.999, 0.5063, 0.9984], ["Si", 0.167, 0.8354, 0.9973], ["Si", 0.9991, 0.0059, 0.0068], ["Si", 0.1701, 0.3397, 0.999], ["Si", 0.3321, 0.6696, 0.9984], ["Si", 0.3329, 0.1669, 0.0015], ["Si", 0.4975, 0.5038, 0.0008], ["Si", 0.6673, 0.842, 0.9982], ["Si", 0.4953, 0.0021, 0.9989], ["Si", 0.6596, 0.3387, 0.9995], ["Si", 0.8312, 0.6685, 0.0071], ["Si", 0.8335, 0.1815, 0.9956], ["C", 0.166, 0.6696, 0.0123], ["C", 0.3302, 0.9999, 0.0136], ["C", 0.1666, 0.1706, 0.0136], ["C", 0.3326, 0.5047, 0.0134], ["C", 0.5, 0.8361, 0.0123], ["C", 0.4961, 0.337, 0.0142], ["C", 0.6665, 0.6732, 0.0127], ["C", 0.8326, 0.0087, 0.0114], ["C", 0.6645, 0.1717, 0.0118], ["C", 0.832, 0.5021, 0.0135], ["C", 0.9992, 0.8369, 0.0128], ["C", 0.0015, 0.3396, 0.0117], ["Si", 0.1674, 0.6671, 0.0522], ["Si", 0.3334, 0.9994, 0.0529], ["Si", 0.167, 0.168, 0.0538], ["Si", 0.3325, 0.5009, 0.0529], ["Si", 0.4995, 0.8337, 0.0523], ["Si", 0.4993, 0.3334, 0.0533], ["Si", 0.6659, 0.6678, 0.0536], ["Si", 0.8325, 0.0023, 0.0529], ["Si", 0.6662, 0.1675, 0.052], ["Si", 0.8332, 0.4994, 0.0536], ["Si", 0.0008, 0.8338, 0.0541], ["Si", 0.0003, 0.3349, 0.052], ["C", 0.1667, 0.5, 0.0661], ["C", 0.3333, 0.8333, 0.0661], ["C", 0.1667, 1.0, 0.0661], ["C", 0.3333, 0.3333, 0.0661], ["C", 0.5, 0.6667, 0.0661], ["C", 0.5, 0.1667, 0.0661], ["C", 0.6667, 0.5, 0.0661], ["C", 0.8333, 0.8333, 0.0661], ["C", 0.6667, 1.0, 0.0661], ["C", 0.8333, 0.3333, 0.0661], ["C", 0.0, 0.6667, 0.0661], ["C", 0.0, 0.1667, 0.0661], ["Si", 0.1667, 0.5, 0.106], ["Si", 0.3333, 0.8333, 0.106], ["Si", 0.1667, 1.0, 0.106], ["Si", 0.3333, 0.3333, 0.106], ["Si", 0.5, 0.6667, 0.106], ["Si", 0.5, 0.1667, 0.106], ["Si", 0.6667, 0.5, 0.106], ["Si", 0.8333, 0.8333, 0.106], ["Si", 0.6667, 1.0, 0.106], ["Si", 0.8333, 0.3333, 0.106], ["Si", 0.0, 0.6667, 0.106], ["Si", 0.0, 0.1667, 0.106], ["C", 0.1667, 0.6667, 0.1192], ["C", 0.3333, 0.0, 0.1192], ["C", 0.1667, 0.1667, 0.1192], ["C", 0.3333, 0.5, 0.1192], ["C", 0.5, 0.8333, 0.1192], ["C", 0.5, 0.3333, 0.1192], ["C", 0.6667, 0.6667, 0.1192], ["C", 0.8333, 0.0, 0.1192], ["C", 0.6667, 0.1667, 0.1192], ["C", 0.8333, 0.5, 0.1192], ["C", 0.0, 0.8333, 0.1192], ["C", 0.0, 0.3333, 0.1192], ["Si", 0.1667, 0.6667, 0.159], ["Si", 0.3333, 0.0, 0.159], ["Si", 0.1667, 0.1667, 0.159], ["Si", 0.3333, 0.5, 0.159], ["Si", 0.5, 0.8333, 0.159], ["Si", 0.5, 0.3333, 0.159], ["Si", 0.6667, 0.6667, 0.159], ["Si", 0.8333, 0.0, 0.159], ["Si", 0.6667, 0.1667, 0.159], ["Si", 0.8333, 0.5, 0.159], ["Si", 0.0, 0.8333, 0.159], ["Si", 0.0, 0.3333, 0.159], ["C", 1.0, 0.5, 0.1721], ["C", 0.1667, 0.8333, 0.1721], ["C", 0.0, 0.0, 0.1721], ["C", 0.1667, 0.3333, 0.1721], ["C", 0.3333, 0.6667, 0.1721], ["C", 0.3333, 0.1667, 0.1721], ["C", 0.5, 0.5, 0.1721], ["C", 0.6667, 0.8333, 0.1721], ["C", 0.5, 1.0, 0.1721], ["C", 0.6667, 0.3333, 0.1721], ["C", 0.8333, 0.6667, 0.1721], ["C", 0.8333, 0.1667, 0.1721], ["Si", 1.0, 0.5, 0.212], ["Si", 0.1667, 0.8333, 0.212], ["Si", 0.0, 0.0, 0.212], ["Si", 0.1667, 0.3333, 0.212], ["Si", 0.3333, 0.6667, 0.212], ["Si", 0.3333, 0.1667, 0.212], ["Si", 0.5, 0.5, 0.212], ["Si", 0.6667, 0.8333, 0.212], ["Si", 0.5, 1.0, 0.212], ["Si", 0.6667, 0.3333, 0.212], ["Si", 0.8333, 0.6667, 0.212], ["Si", 0.8333, 0.1667, 0.212], ["C", 0.1667, 0.6667, 0.2252], ["C", 0.3333, 0.0, 0.2252], ["C", 0.1667, 0.1667, 0.2252], ["C", 0.3333, 0.5, 0.2252], ["C", 0.5, 0.8333, 0.2252], ["C", 0.5, 0.3333, 0.2252], ["C", 0.6667, 0.6667, 0.2252], ["C", 0.8333, 0.0, 0.2252], ["C", 0.6667, 0.1667, 0.2252], ["C", 0.8333, 0.5, 0.2252], ["C", 0.0, 0.8333, 0.2252], ["C", 0.0, 0.3333, 0.2252], ["H", 0.1667, 0.6667, 0.2477], ["H", 0.3333, 0.0, 0.2477], ["H", 0.1667, 0.1667, 0.2477], ["H", 0.3333, 0.5, 0.2477], ["H", 0.5, 0.8333, 0.2477], ["H", 0.5, 0.3333, 0.2477], ["H", 0.6667, 0.6667, 0.2477], ["H", 0.8333, 0.0, 0.2477], ["H", 0.6667, 0.1667, 0.2477], ["H", 0.8333, 0.5, 0.2477], ["H", 0.0, 0.8333, 0.2477], ["H", 0.0, 0.3333, 0.2477], ["N", 0.0127, 0.698, 0.8279], ["Y", 0.5835, 0.9265, 0.6309], ["N", 0.8486, 0.1059, 0.8944], ["N", 0.1539, 0.8317, 0.9625], ["O", 0.6707, 0.2331, 0.6681], ["N", 0.3064, 0.5754, 0.8346], ["O", 0.866, 0.0077, 0.7258], ["Y", 0.0122, 0.882, 0.8026], ["N", 0.4938, 0.05, 0.6119], ["N", 0.2014, 0.2238, 0.9058], ["N", 0.6551, 0.8827, 0.6725], ["O", 0.5362, 0.8465, 0.9056], ["O", 0.3141, 0.8612, 0.6751], ["O", 0.9017, 0.8667, 0.8666], ["Y", 0.3931, 0.5382, 0.6299], ["Y", 0.5179, 0.6232, 0.8132], ["Y", 0.5501, 0.3975, 0.7601], ["Y", 0.1596, 0.6608, 0.9345], ["Y", 0.7068, 0.8906, 0.8745], ["O", 0.8628, 0.6697, 0.7167], ["O", 0.5031, 0.5199, 0.967], ["N", 0.4795, 0.5142, 0.9036], ["Y", 0.3084, 0.5453, 0.7539], ["O", 0.9894, 0.9929, 0.6133], ["O", 0.4927, 0.1939, 0.7791], ["Y", 0.7942, 0.5261, 0.8173], ["O", 0.4814, 0.995, 0.9648], ["Y", 0.7708, 0.0965, 0.6985], ["O", 0.5461, 0.3302, 0.7167], ["O", 0.6728, 0.8512, 0.9639], ["Y", 0.7939, 0.3861, 0.9331], ["O", 0.0143, 0.9188, 0.7579], ["O", 0.3307, 0.5517, 0.6737], ["O", 0.6881, 0.1084, 0.7751], ["Y", 0.1334, 0.1491, 0.6438], ["Y", 0.5155, 0.2375, 0.6339], ["O", 0.3515, 0.2288, 0.669], ["O", 0.2618, 0.93, 0.7979], ["Y", 0.4368, 0.9764, 0.7609], ["N", 0.2155, 0.8409, 0.8987], ["Y", 0.635, 0.1322, 0.8179], ["O", 0.0503, 0.9521, 0.6826], ["O", 0.3967, 0.7554, 0.7779], ["O", 0.6325, 0.5479, 0.666], ["Y", 0.8624, 0.3282, 0.7658], ["Y", 0.8898, 0.3322, 0.6382], ["O", 0.8302, 0.3329, 0.8249], ["Y", 0.0996, 0.7765, 0.7048], ["Y", 0.0975, 0.0802, 0.7229], ["O", 0.5926, 0.9526, 0.8456], ["Y", 0.1737, 0.7078, 0.6392], ["O", 0.8757, 0.3357, 0.72], ["O", 0.6089, 0.5201, 0.839], ["N", 0.9984, 0.5571, 0.6726], ["N", 0.0751, 0.4529, 0.9066], ["Y", 0.7763, 0.4611, 0.6945], ["N", 0.6661, 0.784, 0.6137], ["O", 0.0117, 0.5193, 0.6107], ["Y", 0.0965, 0.4385, 0.6963], ["O", 0.3316, 0.665, 0.9635], ["Y", 0.2677, 0.4744, 0.8799], ["O", 0.1896, 0.3344, 0.9652], ["O", 0.1453, 0.8388, 0.6104], ["Y", 0.3443, 0.1643, 0.812], ["Y", 0.4409, 0.9902, 0.8766], ["O", 0.5204, 0.6159, 0.73], ["N", 0.835, 0.1962, 0.9602], ["O", 0.3293, 0.1667, 0.9676], ["Y", 0.5137, 0.68, 0.9363], ["O", 0.7088, 0.3636, 0.6099], ["Y", 0.3079, 0.0068, 0.9362], ["N", 0.4846, 0.1752, 0.8465], ["O", 0.3135, 0.176, 0.6114], ["O", 0.2707, 0.9951, 0.7273], ["O", 0.0992, 0.4636, 0.7816], ["N", 0.3806, 0.4182, 0.7882], ["Y", 0.2144, 0.6974, 0.8098], ["N", 0.5539, 0.1665, 0.9114], ["Y", 0.4376, 0.4374, 0.695], ["Y", 0.1668, 0.3568, 0.8127], ["O", 0.1185, 0.1079, 0.822], ["O", 0.8041, 0.1391, 0.6115], ["O", 0.6541, 0.3657, 0.9663], ["O", 0.9821, 0.5118, 0.9643], ["O", 0.2241, 0.6476, 0.7223], ["Y", 0.5752, 0.3842, 0.8768], ["N", 0.814, 0.4854, 0.888], ["O", 0.0801, 0.3039, 0.8548], ["O", 0.7683, 0.4615, 0.7729], ["N", 0.3516, 0.7032, 0.6147], ["Y", 0.4437, 0.7729, 0.6975], ["O", 0.2191, 0.3384, 0.7221], ["N", 0.1758, 0.3466, 0.617], ["O", 0.9756, 0.2324, 0.6702], ["Y", 0.7772, 0.7835, 0.6547], ["Y", 0.8992, 0.3275, 0.8717], ["Y", 0.0282, 0.2488, 0.9303], ["O", 0.5393, 0.9938, 0.7182], ["Y", 0.4295, 0.0959, 0.6951], ["O", 0.7569, 0.7248, 0.7911], ["Y", 0.7876, 0.7876, 0.7442], ["Y", 0.3797, 0.3377, 0.9368], ["Y", 0.6535, 0.0405, 0.9331], ["Y", 0.0601, 0.1023, 0.8706], ["Y", 0.9927, 0.7225, 0.8749]]}, "structure_after_r2scan": {"lattice_angstrom": [[9.228, 5.328, 0.0], [-9.228, 5.328, 0.0], [0.0, 0.0, 47.517]], "sites_fractional": [["Si", 0.0052, 0.5037, 0.5772], ["Si", 0.1648, 0.8353, 0.5779], ["Si", 0.995, 0.9977, 0.5784], ["Si", 0.1605, 0.3273, 0.5807], ["Si", 0.3381, 0.6767, 0.5797], ["Si", 0.3293, 0.1673, 0.5778], ["Si", 0.5017, 0.4987, 0.5685], ["Si", 0.6678, 0.8189, 0.5784], ["Si", 0.4961, 0.0067, 0.5787], ["Si", 0.6717, 0.3371, 0.5763], ["Si", 0.8348, 0.6664, 0.5693], ["Si", 0.8233, 0.1561, 0.5774], ["C", 0.17, 0.6699, 0.5641], ["C", 0.329, 0.0013, 0.5637], ["C", 0.163, 0.1654, 0.5646], ["C", 0.3327, 0.5007, 0.566], ["C", 0.5048, 0.8365, 0.5652], ["C", 0.4998, 0.3308, 0.5631], ["C", 0.6678, 0.6622, 0.5603], ["C", 0.8295, 0.9933, 0.564], ["C", 0.6655, 0.1684, 0.5632], ["C", 0.8378, 0.5016, 0.5628], ["C", 0.9991, 0.8347, 0.5633], ["C", 0.9966, 0.3301, 0.5651], ["Si", 0.1685, 0.6682, 0.5245], ["Si", 0.3323, 0.9998, 0.5244], ["Si", 0.1648, 0.1659, 0.5247], ["Si", 0.3323, 0.4998, 0.5239], ["Si", 0.5012, 0.8353, 0.5251], ["Si", 0.4995, 0.3315, 0.523], ["Si", 0.6672, 0.6669, 0.5213], ["Si", 0.8322, 0.9991, 0.5245], ["Si", 0.6664, 0.1664, 0.5241], ["Si", 0.8347, 0.4998, 0.5229], ["Si", 0.0006, 0.8342, 0.5232], ["Si", 0.9993, 0.3318, 0.5249], ["C", 0.1667, 0.5, 0.5106], ["C", 0.3333, 0.8333, 0.5106], ["C", 0.1667, 1.0, 0.5106], ["C", 0.3333, 0.3333, 0.5106], ["C", 0.5, 0.6667, 0.5106], ["C", 0.5, 0.1667, 0.5106], ["C", 0.6667, 0.5, 0.5106], ["C", 0.8333, 0.8333, 0.5106], ["C", 0.6667, 1.0, 0.5106], ["C", 0.8333, 0.3333, 0.5106], ["C", 0.0, 0.6667, 0.5106], ["C", 0.0, 0.1667, 0.5106], ["Si", 0.1667, 0.5, 0.4707], ["Si", 0.3333, 0.8333, 0.4707], ["Si", 0.1667, 1.0, 0.4707], ["Si", 0.3333, 0.3333, 0.4707], ["Si", 0.5, 0.6667, 0.4707], ["Si", 0.5, 0.1667, 0.4707], ["Si", 0.6667, 0.5, 0.4707], ["Si", 0.8333, 0.8333, 0.4707], ["Si", 0.6667, 1.0, 0.4707], ["Si", 0.8333, 0.3333, 0.4707], ["Si", 0.0, 0.6667, 0.4707], ["Si", 0.0, 0.1667, 0.4707], ["C", 0.1667, 0.6667, 0.4575], ["C", 0.3333, 0.0, 0.4575], ["C", 0.1667, 0.1667, 0.4575], ["C", 0.3333, 0.5, 0.4575], ["C", 0.5, 0.8333, 0.4575], ["C", 0.5, 0.3333, 0.4575], ["C", 0.6667, 0.6667, 0.4575], ["C", 0.8333, 0.0, 0.4575], ["C", 0.6667, 0.1667, 0.4575], ["C", 0.8333, 0.5, 0.4575], ["C", 0.0, 0.8333, 0.4575], ["C", 0.0, 0.3333, 0.4575], ["Si", 0.1667, 0.6667, 0.4177], ["Si", 0.3333, 0.0, 0.4177], ["Si", 0.1667, 0.1667, 0.4177], ["Si", 0.3333, 0.5, 0.4177], ["Si", 0.5, 0.8333, 0.4177], ["Si", 0.5, 0.3333, 0.4177], ["Si", 0.6667, 0.6667, 0.4177], ["Si", 0.8333, 0.0, 0.4177], ["Si", 0.6667, 0.1667, 0.4177], ["Si", 0.8333, 0.5, 0.4177], ["Si", 0.0, 0.8333, 0.4177], ["Si", 0.0, 0.3333, 0.4177], ["C", 1.0, 0.5, 0.4046], ["C", 0.1667, 0.8333, 0.4046], ["C", 0.0, 0.0, 0.4046], ["C", 0.1667, 0.3333, 0.4046], ["C", 0.3333, 0.6667, 0.4046], ["C", 0.3333, 0.1667, 0.4046], ["C", 0.5, 0.5, 0.4046], ["C", 0.6667, 0.8333, 0.4046], ["C", 0.5, 1.0, 0.4046], ["C", 0.6667, 0.3333, 0.4046], ["C", 0.8333, 0.6667, 0.4046], ["C", 0.8333, 0.1667, 0.4046], ["Si", 1.0, 0.5, 0.3648], ["Si", 0.1667, 0.8333, 0.3648], ["Si", 0.0, 0.0, 0.3648], ["Si", 0.1667, 0.3333, 0.3648], ["Si", 0.3333, 0.6667, 0.3648], ["Si", 0.3333, 0.1667, 0.3648], ["Si", 0.5, 0.5, 0.3648], ["Si", 0.6667, 0.8333, 0.3648], ["Si", 0.5, 1.0, 0.3648], ["Si", 0.6667, 0.3333, 0.3648], ["Si", 0.8333, 0.6667, 0.3648], ["Si", 0.8333, 0.1667, 0.3648], ["C", 0.1667, 0.6667, 0.3515], ["C", 0.3333, 0.0, 0.3515], ["C", 0.1667, 0.1667, 0.3515], ["C", 0.3333, 0.5, 0.3515], ["C", 0.5, 0.8333, 0.3515], ["C", 0.5, 0.3333, 0.3515], ["C", 0.6667, 0.6667, 0.3515], ["C", 0.8333, 0.0, 0.3515], ["C", 0.6667, 0.1667, 0.3515], ["C", 0.8333, 0.5, 0.3515], ["C", 0.0, 0.8333, 0.3515], ["C", 0.0, 0.3333, 0.3515], ["H", 0.1667, 0.6667, 0.329], ["H", 0.3333, 0.0, 0.329], ["H", 0.1667, 0.1667, 0.329], ["H", 0.3333, 0.5, 0.329], ["H", 0.5, 0.8333, 0.329], ["H", 0.5, 0.3333, 0.329], ["H", 0.6667, 0.6667, 0.329], ["H", 0.8333, 0.0, 0.329], ["H", 0.6667, 0.1667, 0.329], ["H", 0.8333, 0.5, 0.329], ["H", 0.0, 0.8333, 0.329], ["H", 0.0, 0.3333, 0.329], ["Si", 0.0011, 0.5013, 0.9986], ["Si", 0.1639, 0.8301, 0.9966], ["Si", 0.999, 0.0024, 0.0071], ["Si", 0.1683, 0.3367, 0.0002], ["Si", 0.3324, 0.6664, 0.9984], ["Si", 0.3316, 0.1628, 0.0013], ["Si", 0.4956, 0.4965, 0.0005], ["Si", 0.6647, 0.835, 0.9983], ["Si", 0.4934, 0.9986, 0.999], ["Si", 0.6606, 0.3343, 0.9994], ["Si", 0.8314, 0.6656, 0.0066], ["Si", 0.8359, 0.1753, 0.9963], ["C", 0.166, 0.6666, 0.0122], ["C", 0.3282, 0.9958, 0.0136], ["C", 0.166, 0.1674, 0.0142], ["C", 0.3338, 0.5025, 0.0136], ["C", 0.4994, 0.8334, 0.0124], ["C", 0.4968, 0.3326, 0.0141], ["C", 0.6651, 0.6677, 0.0127], ["C", 0.8311, 0.0026, 0.0118], ["C", 0.6651, 0.1681, 0.0118], ["C", 0.8328, 0.4996, 0.013], ["C", 0.9988, 0.8338, 0.0132], ["C", 0.0001, 0.3357, 0.0128], ["Si", 0.1678, 0.6667, 0.052], ["Si", 0.3329, 0.9984, 0.0526], ["Si", 0.1668, 0.1672, 0.0538], ["Si", 0.3328, 0.5007, 0.0527], ["Si", 0.4994, 0.8331, 0.0521], ["Si", 0.4992, 0.3324, 0.0531], ["Si", 0.6656, 0.6667, 0.0534], ["Si", 0.8322, 0.0011, 0.0529], ["Si", 0.6662, 0.167, 0.0518], ["Si", 0.8333, 0.4991, 0.0533], ["Si", 0.0009, 0.8334, 0.0541], ["Si", 0.0, 0.3343, 0.0522], ["C", 0.1667, 0.5, 0.0661], ["C", 0.3333, 0.8333, 0.0661], ["C", 0.1667, 1.0, 0.0661], ["C", 0.3333, 0.3333, 0.0661], ["C", 0.5, 0.6667, 0.0661], ["C", 0.5, 0.1667, 0.0661], ["C", 0.6667, 0.5, 0.0661], ["C", 0.8333, 0.8333, 0.0661], ["C", 0.6667, 1.0, 0.0661], ["C", 0.8333, 0.3333, 0.0661], ["C", 0.0, 0.6667, 0.0661], ["C", 0.0, 0.1667, 0.0661], ["Si", 0.1667, 0.5, 0.106], ["Si", 0.3333, 0.8333, 0.106], ["Si", 0.1667, 1.0, 0.106], ["Si", 0.3333, 0.3333, 0.106], ["Si", 0.5, 0.6667, 0.106], ["Si", 0.5, 0.1667, 0.106], ["Si", 0.6667, 0.5, 0.106], ["Si", 0.8333, 0.8333, 0.106], ["Si", 0.6667, 1.0, 0.106], ["Si", 0.8333, 0.3333, 0.106], ["Si", 0.0, 0.6667, 0.106], ["Si", 0.0, 0.1667, 0.106], ["C", 0.1667, 0.6667, 0.1192], ["C", 0.3333, 0.0, 0.1192], ["C", 0.1667, 0.1667, 0.1192], ["C", 0.3333, 0.5, 0.1192], ["C", 0.5, 0.8333, 0.1192], ["C", 0.5, 0.3333, 0.1192], ["C", 0.6667, 0.6667, 0.1192], ["C", 0.8333, 0.0, 0.1192], ["C", 0.6667, 0.1667, 0.1192], ["C", 0.8333, 0.5, 0.1192], ["C", 0.0, 0.8333, 0.1192], ["C", 0.0, 0.3333, 0.1192], ["Si", 0.1667, 0.6667, 0.159], ["Si", 0.3333, 0.0, 0.159], ["Si", 0.1667, 0.1667, 0.159], ["Si", 0.3333, 0.5, 0.159], ["Si", 0.5, 0.8333, 0.159], ["Si", 0.5, 0.3333, 0.159], ["Si", 0.6667, 0.6667, 0.159], ["Si", 0.8333, 0.0, 0.159], ["Si", 0.6667, 0.1667, 0.159], ["Si", 0.8333, 0.5, 0.159], ["Si", 0.0, 0.8333, 0.159], ["Si", 0.0, 0.3333, 0.159], ["C", 1.0, 0.5, 0.1721], ["C", 0.1667, 0.8333, 0.1721], ["C", 0.0, 0.0, 0.1721], ["C", 0.1667, 0.3333, 0.1721], ["C", 0.3333, 0.6667, 0.1721], ["C", 0.3333, 0.1667, 0.1721], ["C", 0.5, 0.5, 0.1721], ["C", 0.6667, 0.8333, 0.1721], ["C", 0.5, 1.0, 0.1721], ["C", 0.6667, 0.3333, 0.1721], ["C", 0.8333, 0.6667, 0.1721], ["C", 0.8333, 0.1667, 0.1721], ["Si", 1.0, 0.5, 0.212], ["Si", 0.1667, 0.8333, 0.212], ["Si", 0.0, 0.0, 0.212], ["Si", 0.1667, 0.3333, 0.212], ["Si", 0.3333, 0.6667, 0.212], ["Si", 0.3333, 0.1667, 0.212], ["Si", 0.5, 0.5, 0.212], ["Si", 0.6667, 0.8333, 0.212], ["Si", 0.5, 1.0, 0.212], ["Si", 0.6667, 0.3333, 0.212], ["Si", 0.8333, 0.6667, 0.212], ["Si", 0.8333, 0.1667, 0.212], ["C", 0.1667, 0.6667, 0.2252], ["C", 0.3333, 0.0, 0.2252], ["C", 0.1667, 0.1667, 0.2252], ["C", 0.3333, 0.5, 0.2252], ["C", 0.5, 0.8333, 0.2252], ["C", 0.5, 0.3333, 0.2252], ["C", 0.6667, 0.6667, 0.2252], ["C", 0.8333, 0.0, 0.2252], ["C", 0.6667, 0.1667, 0.2252], ["C", 0.8333, 0.5, 0.2252], ["C", 0.0, 0.8333, 0.2252], ["C", 0.0, 0.3333, 0.2252], ["H", 0.1667, 0.6667, 0.2477], ["H", 0.3333, 0.0, 0.2477], ["H", 0.1667, 0.1667, 0.2477], ["H", 0.3333, 0.5, 0.2477], ["H", 0.5, 0.8333, 0.2477], ["H", 0.5, 0.3333, 0.2477], ["H", 0.6667, 0.6667, 0.2477], ["H", 0.8333, 0.0, 0.2477], ["H", 0.6667, 0.1667, 0.2477], ["H", 0.8333, 0.5, 0.2477], ["H", 0.0, 0.8333, 0.2477], ["H", 0.0, 0.3333, 0.2477], ["N", 0.0543, 0.678, 0.8262], ["Y", 0.5825, 0.9028, 0.6328], ["N", 0.8557, 0.1126, 0.8988], ["N", 0.1389, 0.8169, 0.9619], ["O", 0.6685, 0.1798, 0.6709], ["N", 0.3355, 0.5294, 0.8349], ["O", 0.8742, 0.9682, 0.7251], ["Y", 0.0973, 0.8676, 0.7989], ["N", 0.4894, 0.0228, 0.6135], ["N", 0.2306, 0.1755, 0.911], ["N", 0.6639, 0.8489, 0.6721], ["O", 0.5505, 0.8373, 0.907], ["O", 0.3343, 0.8224, 0.6769], ["O", 0.9229, 0.856, 0.8715], ["Y", 0.3868, 0.512, 0.6293], ["Y", 0.5507, 0.5827, 0.8125], ["Y", 0.6109, 0.377, 0.7614], ["Y", 0.1603, 0.6444, 0.9333], ["Y", 0.7384, 0.8968, 0.879], ["O", 0.8906, 0.6265, 0.7178], ["O", 0.5032, 0.5021, 0.9666], ["N", 0.517, 0.4985, 0.9036], ["Y", 0.3392, 0.4938, 0.7549], ["O", 0.9884, 0.9855, 0.6123], ["O", 0.5557, 0.1655, 0.781], ["Y", 0.8416, 0.5013, 0.8145], ["O", 0.4771, 0.9894, 0.9652], ["Y", 0.7871, 0.0622, 0.6971], ["O", 0.5743, 0.2996, 0.7179], ["O", 0.6646, 0.8336, 0.964], ["Y", 0.8069, 0.3562, 0.9347], ["O", 0.0242, 0.8838, 0.7579], ["O", 0.3499, 0.5096, 0.6735], ["O", 0.7407, 0.0615, 0.7817], ["Y", 0.1403, 0.112, 0.6445], ["Y", 0.5281, 0.2099, 0.637], ["O", 0.359, 0.1837, 0.6714], ["O", 0.3161, 0.8968, 0.7952], ["Y", 0.5147, 0.9383, 0.7674], ["N", 0.2235, 0.8373, 0.8965], ["Y", 0.6827, 0.1232, 0.8223], ["O", 0.0189, 0.9235, 0.674], ["O", 0.4443, 0.7049, 0.7813], ["O", 0.6637, 0.514, 0.6682], ["Y", 0.9059, 0.2762, 0.7653], ["Y", 0.9594, 0.3196, 0.6364], ["O", 0.8805, 0.3189, 0.8292], ["Y", 0.1285, 0.7162, 0.7099], ["Y", 0.1025, 0.038, 0.7186], ["O", 0.6135, 0.9394, 0.8491], ["Y", 0.1803, 0.7012, 0.6402], ["O", 0.9004, 0.2891, 0.7197], ["O", 0.6793, 0.5213, 0.8393], ["N", 0.0295, 0.5209, 0.6733], ["N", 0.1397, 0.4456, 0.9081], ["Y", 0.7981, 0.4249, 0.6928], ["N", 0.6638, 0.7599, 0.6123], ["O", 0.0094, 0.5133, 0.6112], ["Y", 0.1206, 0.3966, 0.6978], ["O", 0.3328, 0.6615, 0.9637], ["Y", 0.3078, 0.4437, 0.8807], ["O", 0.1829, 0.3326, 0.9671], ["O", 0.1456, 0.8339, 0.6114], ["Y", 0.3999, 0.1545, 0.8106], ["Y", 0.4657, 0.9887, 0.8791], ["O", 0.5372, 0.5874, 0.7268], ["N", 0.8437, 0.1827, 0.9609], ["O", 0.3269, 0.1601, 0.9678], ["Y", 0.504, 0.6537, 0.9359], ["O", 0.6831, 0.3654, 0.6096], ["Y", 0.2783, 0.996, 0.934], ["N", 0.5265, 0.1709, 0.8474], ["O", 0.3388, 0.1945, 0.6118], ["O", 0.2492, 0.9485, 0.7208], ["O", 0.136, 0.4202, 0.7826], ["N", 0.4128, 0.3675, 0.7896], ["Y", 0.2535, 0.6534, 0.8106], ["N", 0.5601, 0.1724, 0.9138], ["Y", 0.4628, 0.4005, 0.6951], ["Y", 0.197, 0.3118, 0.8149], ["O", 0.1711, 0.0721, 0.823], ["O", 0.8052, 0.1355, 0.6115], ["O", 0.6595, 0.3575, 0.9657], ["O", 0.9887, 0.5, 0.9643], ["O", 0.246, 0.6026, 0.725], ["Y", 0.6268, 0.3801, 0.8764], ["N", 0.8627, 0.4743, 0.8917], ["O", 0.1178, 0.2591, 0.8578], ["O", 0.8255, 0.4142, 0.7724], ["N", 0.3502, 0.6832, 0.6157], ["Y", 0.4656, 0.7312, 0.699], ["O", 0.2381, 0.2976, 0.7228], ["N", 0.164, 0.3319, 0.6167], ["O", 0.0063, 0.1991, 0.6703], ["Y", 0.796, 0.7637, 0.654], ["Y", 0.9554, 0.3263, 0.8743], ["Y", 0.0584, 0.2272, 0.9314], ["O", 0.5562, 0.9523, 0.7218], ["Y", 0.4487, 0.0588, 0.6987], ["O", 0.7272, 0.6114, 0.781], ["Y", 0.805, 0.7444, 0.7421], ["Y", 0.4571, 0.3216, 0.9356], ["Y", 0.6529, 0.0226, 0.9366], ["Y", 0.1173, 0.0674, 0.8718], ["Y", 0.0072, 0.7033, 0.8732]]}, "definitions": "The barrier for holes is the channel's valence edge less the insulator's, and that for electrons is the insulator's conduction edge less the channel's. By our own rule, the glass's valence edge passes over one filled level for every 20 anions, which in oxides usually puts it 0.2 to 0.7 eV under the highest, and with nitrogen can put it further. Its conduction edge passes over up to as many empty levels that are spread over fewer than ten atoms.", "run_times": ["r²SCAN and HSE06 on the channel's crystal (8 atoms): 8 s on 16 vCPUs (Intel Xeon).", "melt, quench and vibrations of the glass with PET-MAD, 6 runs (99 atoms): 997 to 1,136 s each on 4 vCPUs (Intel Xeon).", "r²SCAN relaxation of the glass in the DFT code, 6 runs (99 atoms): 90 to 743 s each on 16 vCPUs (AMD EPYC).", "levels of the glass in the DFT code, once with HSE06 and twice with dielectric-dependent PBE0, 6 runs (99 atoms): 201 to 365 s each on 16 vCPUs (AMD EPYC).", "melt and quench of the insulator on the channel with PET-MAD, 10 runs (273 atoms): 722 to 1,572 s each on 16 vCPUs (AMD EPYC, Intel Xeon).", "r²SCAN relaxation of the stack in the DFT code, 10 runs (369 atoms): 223 to 718 s each on 16 vCPUs (AMD EPYC, Intel Xeon)."]}